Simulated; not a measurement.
{"formula": "RbCr3O5", "space_group": "C2/m", "property": "refractive index and optical absorption", "method": {"name": "r²SCAN+U by independent particles, moved to HSE06's gap, without excitons, local fields, phonons or spin–orbit coupling", "program": "dft", "known_error": "We have no test on magnets, and in our tests on 54 other crystals with direct gaps over 1.2 eV, it missed the refractive index measured below the gap by 3% on average."}, "notes": ["In a magnet one shift for all transitions is crude, and those within an ion's own shell, which colour many such crystals, are missing.", "The onsets share the error of HSE06's gap. In our tests on 44 magnetic insulators of 3d metals, HSE06 missed the measured gap, mostly an edge of absorption, by 0.7 eV on average, and was usually too wide.", "Coordinates of k are in the reciprocal axes of the conventional cell.", "The remaining notes are on the crystal's structure and ground state.", "In our tests on oxides, the gap in r²SCAN with a U missed measured ones by 0.5 eV on average, and was about as often too wide as too narrow.", "r²SCAN+U can choose the wrong magnetic order, or give one to a crystal that really has none."], "caution": "The crystal's structure or ground state is in some doubt; see the notes after the results.", "structure": {"cell": {"a": 16.671, "b": 2.997, "c": 10.117, "beta": 123.45}, "sites": [["Rb", "4i", 0.2457, 0, 0.3273], ["Cr", "2a", 0, 0, 0], ["Cr", "2c", 0, 0, 0.5], ["Cr", "4i", 0.3376, 0, 0.1092], ["Cr", "4i", 0.4778, 0, 0.7259], ["O", "4i", 0.0708, 0, 0.8856], ["O", "4i", 0.0888, 0, 0.4185], ["O", "4i", 0.2352, 0, 0.8847], ["O", "4i", 0.4237, 0, 0.8523], ["O", "4i", 0.433, 0, 0.3479]], "relaxed_in": "r²SCAN+U (U = 1 eV on Cr)", "starting_structure": "a guess, made by putting other elements into another crystal's structure, and relaxing or resizing it with learned potentials"}, "values": {"refractive_index_at_long_wavelengths": 2.06, "electronic_permittivity": 4.23, "refractive_index_at_589_nm": 2.11, "refractive_index_at_589_nm_by_polarisation": {"at 13° from a": 2.06, "at 21° from c": 2.1, "along b": 2.16}, "birefringence_at_long_wavelengths": 0.087, "birefringence_at_589_nm": 0.096, "abbe_number": 30, "onset_of_direct_absorption_at_1_per_μm_eV": 4.48, "onset_above_band_gap_eV": 0.49, "onset_of_direct_absorption_at_10_per_μm_eV": 4.75, "direct_absorption_at_589_nm_per_μm": 0, "efficiency_of_an_ideal_solar_cell_0.5_μm_thick_by_direct_absorption_percent": 0.0}, "ground_state": {"method": "r²SCAN+U", "program": "dft", "energy_above_hull_meV_per_atom": 0, "magnetic_order": "ferrimagnetic"}, "notes_on_the_results": {"notes": ["Every transition is moved up by 1.54 eV, which makes the least direct gap 4.18 eV, as in HSE06. The band gap in HSE06 is 3.99 eV, and without a phonon or the flip of a spin nothing is absorbed between the two.", "The transition across r²SCAN+U's least direct gap, at a point near k = (1, 0.47, 0), is forbidden or nearly so: its Kane energy 2|p|²/m is under 0.01 eV. The first transition at that point whose mean Kane energy is 1 eV or more lies 2.69 eV higher.", "Direct absorption that is under 1 per μm, but can still matter in a thick piece, begins at the least direct gap of 4.18 eV.", "Some polarisation reaches 1 per μm at 4.43 eV, and at 4.61 eV all of them do, a spread of 0.18 eV. The first polarisation lies at 16° from a and the last at 54° from c, 85° apart.", "Up to 11 eV, the mean ε₂, smoothed by 0.1 eV, has peaks of 2.8 at 5.8 eV and 6.3 at 7.7 eV.", "The remaining notes are on the crystal's structure and ground state.", "The lowest calculated mixture of competing phases rests on the fitted energy of Cr, with which that metal's compounds are usually off by 0.1 eV for each of its atoms, and seldom by over 0.3. Alloys and other metal-rich compounds of Cr are left out in r²SCAN+U, and one of them might lower the mixture."]}, "run_times": {"this_property": ["HSE06 single point with band energies (18 atoms, 48 k-points, bands at 6 k-points, spin-polarised): 1.8 min on 16 vCPUs (Intel Xeon).", "r²SCAN+U single point with independent-particle optics (18 atoms, 216 k-points, 108-point k-mesh for the optics, 163 bands, k·p interpolation between the k-points, spin-polarised): 2.0 min on 16 vCPUs (Intel Xeon).", "r²SCAN+U single point with independent-particle optics (18 atoms, 216 k-points, 1 k-point for the optics, 58 empty bands, spin-polarised): 58 s on 16 vCPUs (Intel Xeon).", "Together these used 76 vCPU-minutes."]}}